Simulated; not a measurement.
{"formula": "Mg3Si6P8", "space_group": "P4_332", "property": "point defect", "of": {"defect": "Si vacancy"}, "method": {"name": "r²SCAN supercell at one k-point, searched from several starting structures in PBEsol, corrected for its size, and set against HSE06's band edges", "program": "VASP 6.6.1, with our DFT code for the band edges and the permittivity, and pydefect 0.10.1 for the correction"}, "notes": ["Two or more of the vacancy's holes can bond the anions around it in many ways, and the search began from few of those. In our tests on cations' vacancies a wider one lowered some states by over 1 eV, and changed the stable charges of 25 of 38, mostly by adding a positive one low in the gap. So at the charges that hold that many holes the energy may be too high, and a stable charge or a level may be missing or wrong.", "The remaining notes are on the crystal's structure and ground state.", "The gap in r²SCAN is typically 20 to 30% too narrow, by our tests."], "values": {"host_band_gap_eV": 2.69, "stable_charges": [2, 1, 0, -2], "further_charges_may_be_stable": true, "transition_levels": [{"charges": "+2/+1", "above_valence_band_eV": 0.39, "below_conduction_band_eV": 2.3}, {"charges": "+1/0", "above_valence_band_eV": 0.81, "below_conduction_band_eV": 1.87}, {"charges": "0/-2", "above_valence_band_eV": 2.05, "below_conduction_band_eV": 0.64}], "formation_energy_with_fermi_level_at_valence_band_top_eV": {"+2": 0.55, "+1": 0.94, "0": 1.75, "-1": 4.05, "-2": 5.86, "-3": 8.88, "-4": 12.05}, "formation_energy_with_fermi_level_in_mid_gap_eV": 1.75, "growth_for_these_energies": {"favours_the_defect": "most", "chemical_potentials_from_elements_at_0_K_eV": {"Si": 0.0}, "in_equilibrium_with": ["the phases into which the crystal would decompose, in its place", "elemental Si"]}, "unpaired_electrons": {"+2": 0, "+1": 1, "0": 0, "-2": 0}, "capture_of_a_carrier": {"charge_before": -2, "captures": "hole", "zero_phonon_line_eV": 1.81, "relaxation_energy_eV": 0.4, "mean_phonon_energy_meV": null, "huang_rhys_factor": null, "classical_barrier_to_nonradiative_capture_eV": null, "emission_peak_if_radiative_eV": 1.4, "emission_width_at_300_K_eV": 0.36}}, "structure": {"cell": {"a": 11.287}, "sites": [["Mg", "4a", 0.125, 0.125, 0.125], ["Mg", "8c", 0.4888, 0.4888, 0.4888], ["Si", "24e", 0.049, 0.3198, 0.4205], ["P", "8c", 0.3537, 0.3537, 0.3537], ["P", "24e", 0.1117, 0.1374, 0.3757]], "relaxed_in": "r²SCAN", "starting_structure": "a calculated one from the Open Quantum Materials Database"}, "ground_state": {"method": "r²SCAN", "program": "our DFT code", "energy_above_hull_meV_per_atom": 8, "magnetic_order": "none"}, "notes_on_the_results": {"notes": ["Charges from +2 to −4 were calculated, in a supercell of 68 atoms whose images lie 11.3 Å apart. There, at one mean-value k-point, away from Γ, VASP relaxed 27 defect structures with PBEsol, and then, with r²SCAN, the best at each charge that the defect held. A relaxation stops, often at its first step in the second functional, once it is predicted to gain under 4 meV more in the first or 8 meV in the second, and that gain is counted. One that runs out of steps may have up to 50 meV left. The size correction (after Kumagai and Oba) uses a static permittivity of 10.9.", "Aligned by the mean electrostatic potential, HSE06's valence-band top lies 0.32 eV below r²SCAN's, and its conduction-band bottom 0.13 eV above r²SCAN's, whose gap is 2.24 eV with the supercell's settings. Unless it is said below, a deep level stays put while those edges move, so its depth changes by that edge's shift.", "The level (0/−2) takes more than one electron at once (negative U), and there the charge −1 lies 0.25 eV higher.", "At a charge of 0, one P atom nearby moves 2.2 Å, into the empty site, and then has 2 P at 2.19 to 2.28 Å and 1 Si at 2.32 Å. At a charge of +1, with one unpaired electron and 51% of the atoms' spin on one Si, one P atom nearby moves 2.1 Å, into the empty site, and then has 2 P at 2.21 to 2.27 Å and 1 Si at 2.32 Å. At a charge of +2, one P atom nearby moves 2.0 Å, into the empty site, and then has 2 P at 2.21 to 2.24 Å and 1 Si at 2.30 Å. At a charge of −2, its 3 nearest P (at first 2.23 to 2.32 Å away) move by up to 0.5 Å outwards and 0.5 Å inwards, and its nearest Si (at first 2.30 Å away) moves about 0.4 Å inwards, and one P and one Si have formed a bond of 2.32 Å.", "These energies put the crystal 8 meV per atom above its competing phases of other formulas, which is within the functional's error, so it is taken as level with them, which narrows the chemical potentials' range or fixes them.", "At a charge of −2 the defect can capture a hole from the valence-band top, which frees 1.81 eV. The atoms then rearrange, by 10.5 amu^½ Å in mass-weighted distance, and give 0.40 eV to phonons, so the emission peaks at 1.40 eV. Of that relaxation, 0.07 eV is the correction for the cell's size, mostly for the ions' polarisation beyond it. The motion and its forces are only those within the cell. An atom moves by 1.5 Å or more, so that distance is too long if a like site lies nearer. By the forces that set off that motion, the phonons' mean energy is 29 meV, and so the Huang–Rhys factor is 14. That makes the band 0.26 eV wide at half its height in the cold, and 0.36 eV at 300 K. The two states' parabolas cross 1.2 eV up, which is the classical barrier to capture without light. Any error in HSE06's gap passes into these energies. This capture is at the level (−1/−2), 1.81 eV above the valence-band top and 0.88 eV below the conduction-band bottom. That isn't among the levels above, since the state at a charge of −1 misses being stable by 0.25 eV where it comes nearest. In that state, with one unpaired electron and 71% of the atoms' spin on two P, one P atom nearby moves 2.0 Å, into the empty site, and then has 1 P at 2.19 Å and 1 Si at 2.27 Å. One pair of parabolas doesn't describe so long a move, so the phonons' energy, the Huang–Rhys factor and the barrier can't be trusted. In our tests in GaN, this method's emission peaks were 0.15 to 0.9 eV too low.", "The size correction reaches 2.9 eV, so the energy at a charge of −3 and −4 is less sure. At a charge of 0, +1 and +2 it has in effect become P on Si's site beside a vacancy of P. No barrier to that change was calculated, so a plain vacancy may persist, with other levels. Only the nearest neighbours are listed, so longer bonds may be left out. HSE06 often makes so wide a gap too narrow, by a few tenths of an eV or, in the widest, by over 2 eV, so levels may lie further from one edge or both than is given, and one just inside the true gap may be missed. The edges' error also passes into the formation energies of charged states, and of those with a shallow or localised carrier."], "on_the_method": {"known_error": "This sort of defect wasn't checked systematically, but donors' levels deeper than 0.1 eV were 0.4 eV from measured ones on average, and anion vacancies' 0.6 eV; formation energies were 0.5 eV off for Schottky and Frenkel pairs, nearly all in halides, and a like calculation of neutral oxygen vacancies was 0.8 eV off."}}, "run_times": {"this_property": ["Our DFT code, r²SCAN single point (68 atoms, 2×2×2 k-mesh): 41 s on 4 vCPUs (Intel Xeon).", "Our DFT code, HSE06 single point with band energies (68 atoms, 4 k-points, bands at 3 k-points): 6.2 min on 32 vCPUs (Intel Xeon).", "Our DFT code, r²SCAN single point with band energies (68 atoms, 3×3×3 k-mesh, bands at 4 k-points): 40 s on 16 vCPUs (Intel Xeon).", "Our DFT code, r²SCAN DFPT Γ-point phonons, permittivity and Born charges with their ground state (68 atoms, 3×3×3 k-mesh, further k-points of its own for the field's response): 6.9 min on 16 vCPUs (Intel Xeon).", "pydefect, finite-size charge corrections, 29 runs: 2 to 3 s each on 4 vCPUs, summing to 62 s.", "Its runs, timed or not, include those on the perfect crystal, and any on an element, but not those behind its hull of competing phases."]}}